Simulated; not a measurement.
{"formula": "NaNd2OsO6", "space_group": "P2_1/c", "property": "orbital make-up of the electronic states", "method": {"name": "r²SCAN, with Löwdin's projections of the states", "program": "our DFT code", "known_error": "In our tests on 61 crystals, our DFT code and VASP agreed within 0.05 eV on a centre and 1 point on a share nine times in ten, but another choice of orbitals often changes a share by 10 to 60% of itself, and typically moves a centre by 0.1 eV, or by 0.3 for an early metal's d and 0.7 for a metal's p."}, "notes": ["Our DFT code projects the states on free atoms' orbitals, made orthogonal by Löwdin's method, and our own script averages over energy, so counts and shares are approximate.", "A shell's centre is the mean energy of the middle 80% of its filled states, over all its element's atoms, and its marks are the means around their 10% and 90% points. Its count includes its share of the bonds, so a formally empty shell has one too.", "What a shell has below the lowest energy that is counted, as in the 2s bands of N, O and F, is left out, so its count can be short.", "Energies are from the valence-band top, and states are counted down to −12 eV. A shell may have gaps between its marks, so its centre is a mean and needn't be a level. Weight in a distant band can pull a mark far out, and the centre too.", "The shares of the highest filled and the lowest empty state are means over any states that are degenerate with them. Those within 0.3 eV can differ, since a flatter band nearby can outweigh that state.", "The rest of the states lies in shells that aren't named, such as most elements' outer s, or in no orbital, as between the atoms. Most metals' empty p shells aren't projected on, so their neighbours' counts and shares take in part of that weight.", "The d shell of Nd is wide enough to take in part of the neighbours' states, so its weight in the filled states can be too high.", "These states are calculated without spin–orbit coupling, which would split Os 5d.", "The remaining notes are on the crystal's structure and ground state.", "Nd is calculated as trivalent, with its 4f electrons held in the core, so their moment and levels are left out. Its PAW file is pslibrary's, regenerated with an added f projector that was set by agreement with VASP.", "With spin–orbit coupling a gap in r²SCAN is usually too narrow, so it needn't be nearer the real one than the gap without.", "The ground state's values with spin–orbit coupling are our DFT code's without it, plus the changes that VASP finds in r²SCAN, since our DFT code can't add it with our PAW files that hold 4f electrons in the core.", "The magnetic orders were compared without spin–orbit coupling, which is strong on Os, and can change which is lowest.", "r²SCAN can choose the wrong magnetic order, or give one to a crystal that really has none."], "caution": "The crystal's structure or ground state is in some doubt; see the notes after the results.", "structure": {"cell": {"a": 5.52, "b": 5.935, "c": 9.6, "beta": 124.08}, "sites": [["Na", "2a", 0, 0, 0], ["Nd", "4e", 0.2259, 0.0716, 0.7471], ["Os", "2d", 0.5, 0, 0.5], ["O", "4e", 0.1564, 0.1742, 0.4486], ["O", "4e", 0.2678, 0.7189, 0.433], ["O", "4e", 0.3864, 0.0481, 0.2684]], "relaxed_in": "r²SCAN", "starting_structure": "a measured one from the Crystallography Open Database"}, "values": {"filled_shells": {"Nd 5d": {"electrons_per_atom": 1.2, "centre_eV": -3.87, "lower_mark_eV": -6.0, "upper_mark_eV": -1.8}, "Os 5d": {"electrons_per_atom": 5.2, "centre_eV": -4.35, "lower_mark_eV": -6.2, "upper_mark_eV": -0.2}, "O 2p": {"electrons_per_atom": 4.9, "centre_eV": -3.38, "lower_mark_eV": -5.8, "upper_mark_eV": -1.7}}, "shares_within_0.3_eV_of_the_valence_band_top_percent": {"Os 5d": 48, "O 2p": 45, "Nd 5d": 4, "the rest": 3}, "shares_within_0.3_eV_of_the_conduction_band_bottom_percent": {"Os 5d": 64, "O 2p": 27, "Nd 5d": 6, "the rest": 3}, "shares_of_the_highest_filled_state_percent": {"O 2p": 49, "Os 5d": 45, "Nd 5d": 4, "the rest": 2}, "shares_of_the_lowest_empty_state_percent": {"Os 5d": 65, "O 2p": 25, "Nd 5d": 6, "the rest": 4}}, "ground_state": {"method": "r²SCAN", "program": "our DFT code", "energy_above_hull_meV_per_atom": 0, "magnetic_order_without_4f_moments": "antiferromagnetic"}, "notes_on_the_results": {"notes": ["The remaining notes are on the crystal's structure and ground state.", "The ground state's band edges weren't searched for again with spin–orbit coupling, so its gap with that may be too wide.", "Without a U, the gap in r²SCAN of a compound with moments on an open d shell can be several times too narrow."]}, "run_times": {"this_property": ["Our DFT code, r²SCAN single point with density of states (20 atoms, 100 k-points, 700-point k-mesh for the density of states, spin-polarised): 2.4 min on 16 vCPUs (AMD EPYC)."]}}